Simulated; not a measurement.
{"formula": "C14H16F3NO2", "space_group": "P-1", "property": "relaxed structure and formation energy", "method": {"name": "r²SCAN+rVV10", "program": "dft", "known_error": "On molecular and organic crystals with hydrogen in our tests, none with a Hubbard U, it put 14 formation energies 0.1 eV per atom below their measured enthalpies, and made volumes 5% too small, on average. Its competing phases and elements may have used any of our builds. Put on one zero, their energies agreed within 0.13 meV per atom in nine of ten, but about one magnetic run in fifty ended in another state."}, "notes": ["The hull is built from a list of measured and predicted phases of these elements, in the same method. Most of those were relaxed by a learned potential and then loosely by DFT, which in a few left the potential's cell as it was.", "The formation energy leaves out zero-point energy, which matters with so much hydrogen, and in our tests those of compounds rich in N–H bonds lay 0.06 to 0.19 eV per atom below their measured enthalpies.", "The cohesive energy is relative to free atoms, and not to free molecules.", "An organic compound can lie far above the hull and still keep, since its bonds change only over high barriers.", "The groups are judged by their atoms' distances, and leave out bonds to metals.", "A label such as C1 counts that element's sites, in the structure's order.", "The formation energy is relative to graphite, H₂ molecules, O₂ molecules, N₂ molecules and F₂ molecules.", "Our list of phases has no other structure of this formula, so none was compared.", "In a crystal of molecules, the gap in r²SCAN+rVV10 was typically 35 to 45% narrower than by G₀W₀ in our tests."], "structure": {"cell": {"a": 6.294, "b": 9.209, "c": 12.472, "alpha": 106.35, "beta": 99.97, "gamma": 107.68}, "sites": [["C", "2i", 0.0087, 0.3171, 0.4565], ["C", "2i", 0.1056, 0.6552, 0.9526], ["C", "2i", 0.1298, 0.7416, 0.4616], ["C", "2i", 0.2572, 0.1507, 0.8746], ["C", "2i", 0.2695, 0.1118, 0.7603], ["C", "2i", 0.3023, 0.1786, 0.245], ["C", "2i", 0.3131, 0.7714, 0.1673], ["C", "2i", 0.323, 0.7321, 0.0521], ["C", "2i", 0.3804, 0.135, 0.1359], ["C", "2i", 0.4384, 0.4706, 0.2721], ["C", "2i", 0.4363, 0.2713, 0.089], ["C", "2i", 0.4581, 0.2298, 0.9686], ["C", "2i", 0.4628, 0.4223, 0.1519], ["C", "2i", 0.4862, 0.1517, 0.7396], ["H", "2i", 0.0489, 0.3683, 0.0169], ["H", "2i", 0.0961, 0.5408, 0.8913], ["H", "2i", 0.0998, 0.7344, 0.9018], ["H", "2i", 0.0892, 0.1216, 0.8921], ["H", "2i", 0.1123, 0.0522, 0.6881], ["H", "2i", 0.125, 0.1762, 0.2256], ["H", "2i", 0.1446, 0.7414, 0.1842], ["H", "2i", 0.2432, 0.0262, 0.0691], ["H", "2i", 0.271, 0.4833, 0.273], ["H", "2i", 0.3118, 0.0969, 0.2927], ["H", "2i", 0.3895, 0.3664, 0.3983], ["H", "2i", 0.3767, 0.6458, 0.6502], ["H", "2i", 0.4254, 0.4138, 0.6705], ["H", "2i", 0.5008, 0.5183, 0.1156], ["H", "2i", 0.5019, 0.8767, 0.349], ["H", "2i", 0.5317, 0.1005, 0.1528], ["O", "2i", 0.1017, 0.6658, 0.6289], ["O", "2i", 0.2178, 0.3356, 0.4864], ["N", "2i", 0.4525, 0.3471, 0.3252], ["F", "2i", 0.0143, 0.6603, 0.3482], ["F", "2i", 0.1707, 0.9012, 0.4812], ["F", "2i", 0.3383, 0.7269, 0.4781]], "relaxed_in": "r²SCAN+rVV10", "before_relaxation": {"source": "a measured one from the Crystallography Open Database", "space_group": "P-1", "cell": {"a": 6.378, "b": 9.463, "c": 12.623, "alpha": 105.67, "beta": 99.95, "gamma": 106.9}, "sites": [["C", "2i", 0.0109, 0.3187, 0.4559], ["C", "2i", 0.109, 0.6605, 0.9524], ["C", "2i", 0.1247, 0.7444, 0.4649], ["C", "2i", 0.2645, 0.1528, 0.88], ["C", "2i", 0.2777, 0.118, 0.7674], ["C", "2i", 0.3107, 0.1803, 0.2484], ["C", "2i", 0.3143, 0.7688, 0.1631], ["C", "2i", 0.3242, 0.7332, 0.0494], ["C", "2i", 0.3713, 0.1429, 0.1369], ["C", "2i", 0.4323, 0.4622, 0.2704], ["C", "2i", 0.4382, 0.2681, 0.0916], ["C", "2i", 0.4609, 0.2289, 0.9722], ["C", "2i", 0.4815, 0.423, 0.1569], ["C", "2i", 0.4893, 0.1583, 0.7461], ["H", "2i", 0.0224, 0.3424, 0.0168], ["H", "2i", 0.0935, 0.5534, 0.9089], ["H", "2i", 0.1161, 0.7233, 0.9018], ["H", "2i", 0.118, 0.126, 0.8969], ["H", "2i", 0.139, 0.064, 0.7056], ["H", "2i", 0.1477, 0.168, 0.2336], ["H", "2i", 0.17, 0.744, 0.1759], ["H", "2i", 0.2383, 0.0568, 0.079], ["H", "2i", 0.2764, 0.4652, 0.2604], ["H", "2i", 0.3343, 0.1053, 0.2866], ["H", "2i", 0.397, 0.362, 0.3892], ["H", "2i", 0.397, 0.648, 0.6513], ["H", "2i", 0.4594, 0.4324, 0.6794], ["H", "2i", 0.49, 0.497, 0.1209], ["H", "2i", 0.492, 0.865, 0.3295], ["H", "2i", 0.4972, 0.1022, 0.1463], ["O", "2i", 0.103, 0.6694, 0.6295], ["O", "2i", 0.2185, 0.345, 0.4878], ["N", "2i", 0.4523, 0.3438, 0.3256], ["F", "2i", 0.019, 0.6693, 0.3537], ["F", "2i", 0.1546, 0.8963, 0.4837], ["F", "2i", 0.332, 0.7342, 0.4808]]}}, "values": {"formation_energy_eV_per_atom": -0.385, "energy_above_hull_meV_per_atom": 210, "cohesive_energy_eV_per_atom": 4.79, "band_gap_eV": 4.46, "gap_is_direct": false, "least_direct_gap_eV": 4.53, "density_g_per_cm3": 1.51, "volume_Å3_per_atom": 8.8, "magnetic_order": "none", "covalent_groups_of_non_metals_per_formula_unit": {"C2F3O2": 1, "C12H16N": 1}, "dimensions_of_bonding": 0, "is_polar": false, "nearest_neighbours_Å": {"H–N": 1.04, "C–H": 1.08, "C–O": 1.24, "C–C": 1.33, "C–F": 1.34}, "neighbours": {"C1": "2 O at 1.24 and 1.25 Å (130° apart) and 1 C at 1.56 Å", "C2": "3 H (2 at 1.09 and 1 at 1.10 Å) and 1 C at 1.50 Å", "C3": "3 F (1 at 1.34 and 2 at 1.35 Å) and 1 C at 1.56 Å", "C4, C5, C7, C13 and C14": "1 H at 1.08 to 1.09 Å and 2 C at 1.33 to 1.49 Å (C–C–C 119 to 124°)", "C6 and C10": "2 H at 1.09 to 1.10 Å (108 to 109° apart), 1 N at 1.48 to 1.49 Å and 1 C at 1.49 to 1.52 Å (N–C–C 111°)", "C8, C11 and C12": "3 C at 1.33 to 1.50 Å", "C9": "2 H at 1.10 Å (105° apart) and 2 C at 1.50 and 1.52 Å (C–C–C 112°)", "H1, H2, H3, H4, H5, H6, H7, H8, H9, H10, H13, H14, H15 and H16": "1 C at 1.08 to 1.10 Å", "H11": "1 N at 1.05 Å, facing 1 O at 1.69 Å (N–H···O 160°)", "H12": "1 N at 1.04 Å, facing 1 O at 1.78 Å (N–H···O 170°)", "O1 and O2": "1 C at 1.24 to 1.25 Å", "N": "2 H at 1.04 and 1.05 Å (110° apart) and 2 C at 1.48 and 1.49 Å (C–N–C 112°)", "F1, F2 and F3": "1 C at 1.34 to 1.35 Å"}, "lowest_mixture_of_other_formulas": [{"formula": "C", "share_of_atoms": 0.347}, {"formula": "NH4HF2", "space_group": "Pmna", "share_of_atoms": 0.222, "formation_energy_eV_per_atom": -1.183, "structure_is_from": "the Materials Project"}, {"formula": "CH4", "space_group": "I-43m", "share_of_atoms": 0.208, "formation_energy_eV_per_atom": -0.258, "structure_is_from": "the Materials Project"}, {"formula": "(H3O)F", "space_group": "Pnma", "share_of_atoms": 0.139, "formation_energy_eV_per_atom": -1.363, "structure_is_from": "the Materials Project"}, {"formula": "H2O", "space_group": "R-3", "share_of_atoms": 0.083, "formation_energy_eV_per_atom": -1.067, "structure_is_from": "the Materials Project"}], "energy_above_that_mixture_meV_per_atom": 210}, "measured": ["Measured at 120 K: a = 6.378 Å, b = 9.463 Å, c = 12.623 Å, α = 105.67°, β = 99.95° and γ = 106.90° (Davidson et al., Dalton transactions, 2016; COD 7039690). The relaxed volume is 6.1% smaller. In the measured cell, the relaxed fractional coordinates put every atom but H within 0.13 Å of its measured place, and every H within 0.30 Å. A measured place of H is often rough, above all where it was found with X-rays, which hardly see H and put it too near the atom that it is bonded to."], "notes_on_the_results": {"notes": ["DFT reaches this structure both by itself and after a learned potential has taken the relaxation's first steps. No distortion of lower symmetry was looked for, except any that an order of spins or orbitals brings, so the crystal may be unstable against one.", "Its volume ends 6% smaller than in the measured structure from which it began. The calculation leaves out thermal and zero-point expansion.", "The strongest bonds, judged by their lengths, form separate C₁₂H₁₆N and C₂O₂F₃ groups, and the shortest contact between those is H–O at 1.69 Å. Between atoms other than H it is O–N at 2.70 Å.", "No moments survive from a start with parallel spins.", "The band gap is indirect, from the zone-boundary point k = (0, 0, 0.5) to the zone-boundary point k = (0.5, 0, 0). The least direct gap lies at a point near k = (−0.24, 0.02, 0.29). Here k is in the reciprocal axes of the conventional cell."]}, "run_times": {"relaxation_and_ground_state": ["The learned potential PET-MAD, first guess at the structure, which DFT may not use (72 atoms): 33 s on 4 vCPUs (Intel Xeon).", "r²SCAN+rVV10 single point, 2 runs (72 atoms, 24 k-points, spin-polarised): 20 to 34 s each on 16 vCPUs (Intel Xeon).", "r²SCAN+rVV10 relaxation, 5 runs (72 atoms): from 18 s (24 k-points, 2 steps) to 2.3 min (24 k-points, 14 steps) on 16 vCPUs (Intel Xeon), summing to 4.7 min.", "r²SCAN+rVV10 single point with band energies, 2 runs (72 atoms, 24 k-points): 59 s (bands at 86 k-points) and 69 s (bands at 60 k-points) on 16 vCPUs (Intel Xeon).", "Together these used 2.1 vCPU-hours."]}}